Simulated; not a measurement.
{"formula": "Mg3ZnO4", "space_group": "Cm", "property": "point defect", "of": {"defect": "interstitial H"}, "method": {"name": "HSE06 supercell at one k-point, with the atoms held where r²SCAN left them after a search in PBEsol, and corrected for its size", "program": "VASP 6.6.1, with our DFT code for the band gap and the permittivities, and pydefect 0.10.1 for the correction", "known_error": "This sort of defect wasn't checked systematically, but donors' levels deeper than 0.1 eV were 0.3 eV from measured ones on average, and anion vacancies' 0.5 eV."}, "notes": ["Charges from +1 to −1 were calculated, in a supercell of 72 atoms whose images lie 9.8 Å apart. There, at one mean-value k-point, away from Γ, VASP relaxed eleven defect structures with PBEsol, and then, with r²SCAN, the best at each charge that the defect held. A relaxation stops, often at its first step in the second functional, once it is predicted to gain under 4 meV more in the first or 8 meV in the second, and that gain is counted. One that runs out of steps may have up to 50 meV left. The size correction (after Kumagai and Oba) uses a static permittivity of 5.9 to 7.2 by axis.", "Only its likeliest places were calculated, so a lower one may have been missed. Only the nearest neighbours are listed, so longer bonds may be left out.", "The remaining notes are on the crystal's structure and ground state.", "The gap in r²SCAN is typically 20 to 30% too narrow, by our tests."], "caution": "Some of these results are doubtful; see the notes after them.", "values": {"host_band_gap_eV": 4.32, "stable_charges": null, "transition_levels": [{"charges": "+1/-1", "above_valence_band_eV": null, "below_conduction_band_eV": null}]}, "structure": {"cell": {"a": 11.656, "b": 3.274, "c": 5.655, "beta": 119}, "sites": [["Mg", "2a", 0, 0, 0], ["Mg", "2a", 0.2488, 0, 0.915], ["Mg", "2a", 0.498, 0, 0.5028], ["Zn", "2a", 0.7461, 0, 0.4172], ["O", "2a", 0.0554, 0, 0.723], ["O", "2a", 0.3032, 0, 0.3046], ["O", "2a", 0.5503, 0, 0.2197], ["O", "2a", 0.8053, 0, 0.8086]], "relaxed_in": "r²SCAN", "starting_structure": "an ordered model of a disordered alloy, made by putting other elements into a structure from the Materials Project or the Crystallography Open Database and relaxing it with the learned potential PET-OMat"}, "ground_state": {"method": "r²SCAN", "program": "our DFT code", "energy_above_hull_meV_per_atom": 82, "magnetic_order": "none"}, "notes_on_the_results": {"notes": ["VASP then ran HSE06 on three of the defect's structures and on the perfect cell, with the atoms held. Those are the states that were stable in r²SCAN or might become so, and the hybrid hasn't tested any other charge. The valence-band top is the perfect cell's highest level, moved by r²SCAN's step from its k-point to the true top, and the gap of 4.3 eV is HSE06's by our DFT code.", "As the Fermi level rises through the gap, the defect's charge seems to go from +1 to −1. (+1/−1) isn't settled: at a charge of 0, the study in r²SCAN, with self-interaction taken out, traps its electron, and the hybrid binds it less than that study does, and by under 0.6 eV if at all, on a structure from that study. Whatever that state's energy, the charges +1 and −1 cross 3.80 eV above the valence-band top and 0.52 eV below the conduction-band bottom, so the donor level is at least that deep. The charge of −1 may not be stable at all, since the state at a charge of 0 may lie lower.", "Counting from the valence-band top, the study from r²SCAN's energies, in the same gap, has (+1/0) at 3.52 eV; (0/−1) unsettled at 3.93 eV. That study's energy at a charge of 0 isn't plain r²SCAN's, whose self-interaction tends to spread a carrier. The trapped electron's energy is taken from its orbital, as calculated in the same structure without that carrier. Not all of that study's levels are settled.", "At a charge of +1, it has 1 O at 0.97 Å. At a charge of −1, it has 1 Zn at 1.72 Å and 2 Mg at 1.97 Å.", "With self-interaction taken out, the study in r²SCAN traps an electron 0.80 eV from the conduction-band bottom, at a charge of 0. Methods can differ by half an eV or more on such a carrier, even on one structure.", "These further numbers aren't settled. A state at a charge of 0 isn't counted, since a carrier is bound less than in r²SCAN with its self-interaction taken out. If it is counted, then by HSE06's own states, at +1, 0 and −1, the metastable (+1/0) lies 0.07 eV below the conduction-band bottom.", "HSE06 often makes so wide a gap too narrow, by a few tenths of an eV or, in the widest, by over 2 eV, so levels may lie further from one edge or both than is given, and one just inside the true gap may be missed.", "The remaining notes are on the crystal's structure and ground state.", "Another structure of this formula, one from the Materials Project in space group Pm-3m, lies 60 meV per atom below the crystal."]}, "run_times": {"this_property": ["Our DFT code, r²SCAN single point (8 atoms, 96 k-points): 5 s on 4 vCPUs (AMD EPYC).", "Our DFT code, HSE06 single point (8 atoms, 48 k-points): 14 s on 16 vCPUs (AMD EPYC).", "Our DFT code, r²SCAN single point with band energies (8 atoms, 225 k-points, bands at 4 k-points): 7 s on 4 vCPUs (AMD EPYC).", "Our DFT code, r²SCAN DFPT Γ-point phonons, permittivity and Born charges with their ground state (8 atoms, 96 k-points, further k-points of its own for the field's response): 18 s on 16 vCPUs (Intel Xeon).", "pydefect, finite-size charge corrections, 16 runs: 2 to 3 s each on 4 vCPUs, summing to 37 s.", "Its runs, timed or not, include those on the perfect crystal, and the semilocal search for the defect's structures."]}}